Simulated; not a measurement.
{"formula": "CrPaCl6", "space_group": "C2/m", "property": "band gap", "method": {"name": "HSE06, without phonons or spin–orbit coupling", "program": "dft", "known_error": "We have no test on such magnets, and in our tests on four magnetic dioxides of actinides HSE06 missed the measured gap by 0.3 eV on average."}, "notes": ["The least direct gap is taken within one spin.", "Excitations within a partly filled d shell can absorb light far below this gap.", "Spin–orbit coupling, which is left out, splits a partly filled f shell, and may change this gap markedly.", "Coordinates of k are in the reciprocal axes of the conventional cell.", "The remaining notes are on the crystal's structure and ground state.", "Few compounds of Pa have been made, so a missing competing phase is likelier than usual.", "A partly filled 5f shell has several states in r²SCAN, and a calculation can end in one that is up to 0.1 eV per atom above the lowest, with another gap and another ranking of the magnetic orders.", "r²SCAN puts the filled 5f levels of protactinium too high and the empty ones too low, so the real gap may be much wider than r²SCAN's, as it was by 1.5 to 2 eV in our tests of three dioxides.", "r²SCAN+U+rVV10 can choose the wrong magnetic order, or give one to a crystal that really has none."], "caution": "The crystal's structure or ground state is in some doubt; see the notes after the results.", "structure": {"cell": {"a": 6.523, "b": 10.756, "c": 6.513, "beta": 109.45}, "sites": [["Cr", "2a", 0, 0, 0], ["Pa", "2d", 0, 0.5, 0.5], ["Cl", "4i", 0.2608, 0, 0.7481], ["Cl", "8j", 0.221, 0.16, 0.2295]], "relaxed_in": "r²SCAN+U+rVV10 (U = 1 eV on Cr)", "starting_structure": "a calculated one from the Alexandria database"}, "values": {"band_gap_eV": 2.78, "gap_type": "indirect", "valence_top_at": "zone-boundary point k = (0, 0, 0.5)", "conduction_bottom_at": "zone-boundary point k = (0, 1, 0.5)", "least_direct_gap_eV": 2.81, "least_direct_gap_at": "zone-boundary point k = (0, 1, 0.5)", "band_gap_with_spin_orbit_eV": null, "sizes_of_the_largest_moments_within_atomic_spheres_μB": {"Cr": 3.46, "Pa": 0.93}}, "ground_state": {"method": "r²SCAN+U+rVV10", "program": "dft", "energy_above_hull_meV_per_atom": 41, "band_gap_eV": 0.67, "band_gap_with_spin_orbit_eV": 0.53, "magnetic_order": "ferromagnetic", "kind_of_order_is_decided_in_this_method": false}, "notes_on_the_results": {"notes": ["Both edges belong to the majority spin.", "HSE06 with spin–orbit coupling isn't set up here for magnets. The change that the coupling makes in r²SCAN+U+rVV10 would leave a gap of 2.64 eV, but what it does to this partly filled shell there needn't hold in HSE06.", "The remaining notes are on the crystal's structure and ground state.", "The ground state's moments on protactinium are the spins alone, without the orbital moments that spin–orbit coupling brings. The real moments on protactinium, and their order, may be quite different, or they may vanish.", "The magnetic order is undecided, since the lowest states are too close to rank with confidence."]}, "run_times": {"this_property": ["HSE06 single point with band energies, with its SCF unconverged, 2 runs (8 atoms, 36 k-points, bands at 4 k-points, spin-polarised): 25 to 72 s each on 16 vCPUs (Intel Xeon).", "PBEsol+U single point, 2 runs (8 atoms, 18 k-points, spin-polarised): 11 to 16 s each on 4 vCPUs (Intel Xeon).", "PBEsol+U search for the lowest filling of the orbitals (8 atoms, 18 k-points, spin-polarised, light settings): 2.7 min on 4 vCPUs (Intel Xeon).", "HSE06 single point with band energies (8 atoms, 36 k-points, bands at 4 k-points, spin-polarised): 92 s on 16 vCPUs (Intel Xeon).", "Together these used 63 vCPU-minutes."]}}